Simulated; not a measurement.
{"series": "on hydroxylated β-Ga₂O₃(010), with 5.8 terminal OH and 5.8 bridging OH per nm²: first GaL₃ binds at O–H and loses L as HL; and in this step the grafted group loses L as HL to another O–H", "what_changes": "the ligand L", "about": "These values are gathered from the members' own records, and the series may have further members that aren't given here. A pair of members is compared in the methods that have both. The methods disagree on it if two put it in opposite orders, each by more than any stated margin, and it's otherwise too close to tell if one is within that margin. Signs are counted likewise. A percentage is null where the mean size is within the margin. Agreement between methods doesn't show that they're right.", "quantities": [{"quantity": "the barrier from the lowest earlier minimum on the surface to the saddle, in eV", "methods_and_checks": ["Plane-wave PAW DFT on slabs in the DFT code, with no zero-point terms. A learned potential proposed the structures, r²SCAN+rVV10 converged them, and any other method is a single point on those. This sort of step missed our check against measurements. Against 4 measured apparent activation energies, of silanes with silica's OH and of water with Al–CH₃, with zero-point terms added, r²SCAN+rVV10 was off by 0.27 eV on average (31% of their mean size), and too low in 2. On the same structures the error was 0.26 eV (30%) in HSE06-D3(BJ), 0.28 eV (33%) in rev-vdW-DF2, 0.48 eV (56%) in RPBE. Of 5 differences over 0.3 eV between those cases, r²SCAN+rVV10 had the right sign in 3, and was off by 0.45 eV (55%) on average. One reference was measured in supercritical CO₂, and one is our slope through two measured rates. No barrier of a metal precursor, or on a nitride, was checked. As a rough test of energies, one molecule's ligand exchanges in r²SCAN+rVV10 released this share of a whole cycle's measured heat, which includes the film's condensation: 72% for Al₂O₃. RPBE has no dispersion term, so can put a state that dispersion binds, as it does a large adsorbed molecule, far too high. The methods' agreement is therefore also counted without it."], "members": [{"member": "Cl", "note": "Its own record lists a doubt. Its saddle is very loose, or another motion's.", "r²SCAN+rVV10": 1.48, "HSE06-D3(BJ)": 1.46, "rev-vdW-DF2": 1.3, "RPBE": 1.12, "ωB97M-V": 1.47}, {"member": "Et", "r²SCAN+rVV10": 0.67, "HSE06-D3(BJ)": 0.72, "rev-vdW-DF2": 0.66, "RPBE": 0.59, "ωB97M-V": 0.84}, {"member": "Me", "r²SCAN+rVV10": 0.78, "HSE06-D3(BJ)": 0.83, "rev-vdW-DF2": 0.77, "RPBE": 0.66, "ωB97M-V": 0.95}, {"member": "NMe₂", "note": "Its own record lists a doubt.", "r²SCAN+rVV10": 0.39, "HSE06-D3(BJ)": 0.42, "rev-vdW-DF2": 0.41, "RPBE": 0.21, "ωB97M-V": 0.34}], "agreement": {"margin": 0.03, "all methods but RPBE": {"on_each_member's_sign": {"agree": 4, "disagree": 0}, "on_each_pair's_order": {"agree": 6, "disagree": 0}}, "all methods": {"on_each_member's_sign": {"agree": 4, "disagree": 0}, "on_each_pair's_order": {"agree": 6, "disagree": 0}}, "HSE06-D3(BJ) against r²SCAN+rVV10": {"on_each_member's_sign": {"agree": 4, "disagree": 0}, "on_each_pair's_order": {"agree": 6, "disagree": 0}, "mean_difference": 0.0275, "mean_absolute_difference_as_percent_of_the_mean_size": 4.5, "mean_absolute_difference_in_changes_between_members_as_percent_of_their_mean_size": 6.8}, "rev-vdW-DF2 against r²SCAN+rVV10": {"on_each_member's_sign": {"agree": 4, "disagree": 0}, "on_each_pair's_order": {"agree": 6, "disagree": 0}, "mean_difference": -0.045, "mean_absolute_difference_as_percent_of_the_mean_size": 6.6, "mean_absolute_difference_in_changes_between_members_as_percent_of_their_mean_size": 17.8}, "ωB97M-V against r²SCAN+rVV10": {"on_each_member's_sign": {"agree": 4, "disagree": 0}, "on_each_pair's_order": {"agree": 6, "disagree": 0}, "mean_difference": 0.07, "mean_absolute_difference_as_percent_of_the_mean_size": 12.0, "mean_absolute_difference_in_changes_between_members_as_percent_of_their_mean_size": 24.9}, "RPBE against r²SCAN+rVV10": {"on_each_member's_sign": {"agree": 4, "disagree": 0}, "on_each_pair's_order": {"agree": 6, "disagree": 0}, "mean_difference": -0.185, "mean_absolute_difference_as_percent_of_the_mean_size": 22.3, "mean_absolute_difference_in_changes_between_members_as_percent_of_their_mean_size": 26.6}}}, {"quantity": "the largest rise on the whole way from the reactants to the products, any desorption included, in eV", "methods_and_checks": ["Plane-wave PAW DFT on slabs in the DFT code, with no zero-point terms. A learned potential proposed the structures, r²SCAN+rVV10 converged them, and any other method is a single point on those. This sort of step missed our check against measurements. Against 4 measured apparent activation energies, of silanes with silica's OH and of water with Al–CH₃, with zero-point terms added, r²SCAN+rVV10 was off by 0.27 eV on average (31% of their mean size), and too low in 2. On the same structures the error was 0.26 eV (30%) in HSE06-D3(BJ), 0.28 eV (33%) in rev-vdW-DF2, 0.48 eV (56%) in RPBE. Of 5 differences over 0.3 eV between those cases, r²SCAN+rVV10 had the right sign in 3, and was off by 0.45 eV (55%) on average. One reference was measured in supercritical CO₂, and one is our slope through two measured rates. No barrier of a metal precursor, or on a nitride, was checked. As a rough test of energies, one molecule's ligand exchanges in r²SCAN+rVV10 released this share of a whole cycle's measured heat, which includes the film's condensation: 72% for Al₂O₃. RPBE has no dispersion term, so can put a state that dispersion binds, as it does a large adsorbed molecule, far too high. The methods' agreement is therefore also counted without it."], "members": [{"member": "Cl", "note": "Its own record lists a doubt.", "r²SCAN+rVV10": 1.81, "HSE06-D3(BJ)": 1.77, "rev-vdW-DF2": 1.54, "RPBE": 1.12, "ωB97M-V": 1.76}, {"member": "Et", "r²SCAN+rVV10": 0.67, "HSE06-D3(BJ)": 0.72, "rev-vdW-DF2": 0.66, "RPBE": 0.59, "ωB97M-V": 0.84}, {"member": "Me", "r²SCAN+rVV10": 0.78, "HSE06-D3(BJ)": 0.83, "rev-vdW-DF2": 0.77, "RPBE": 0.66, "ωB97M-V": 0.95}, {"member": "NMe₂", "note": "Other bonds changed too, so its value isn't this step's."}], "agreement": {"margin": 0.03, "all methods but RPBE": {"on_each_member's_sign": {"agree": 3, "disagree": 0}, "on_each_pair's_order": {"agree": 3, "disagree": 0}}, "all methods": {"on_each_member's_sign": {"agree": 3, "disagree": 0}, "on_each_pair's_order": {"agree": 3, "disagree": 0}}, "HSE06-D3(BJ) against r²SCAN+rVV10": {"on_each_member's_sign": {"agree": 3, "disagree": 0}, "on_each_pair's_order": {"agree": 3, "disagree": 0}, "mean_difference": 0.02, "mean_absolute_difference_as_percent_of_the_mean_size": 4.3, "mean_absolute_difference_in_changes_between_members_as_percent_of_their_mean_size": 7.9}, "rev-vdW-DF2 against r²SCAN+rVV10": {"on_each_member's_sign": {"agree": 3, "disagree": 0}, "on_each_pair's_order": {"agree": 3, "disagree": 0}, "mean_difference": -0.0967, "mean_absolute_difference_as_percent_of_the_mean_size": 8.9, "mean_absolute_difference_in_changes_between_members_as_percent_of_their_mean_size": 22.8}, "ωB97M-V against r²SCAN+rVV10": {"on_each_member's_sign": {"agree": 3, "disagree": 0}, "on_each_pair's_order": {"agree": 3, "disagree": 0}, "mean_difference": 0.0967, "mean_absolute_difference_as_percent_of_the_mean_size": 12.0, "mean_absolute_difference_in_changes_between_members_as_percent_of_their_mean_size": 19.3}, "RPBE against r²SCAN+rVV10": {"on_each_member's_sign": {"agree": 3, "disagree": 0}, "on_each_pair's_order": {"agree": 3, "disagree": 0}, "mean_difference": -0.297, "mean_absolute_difference_as_percent_of_the_mean_size": 27.3, "mean_absolute_difference_in_changes_between_members_as_percent_of_their_mean_size": 53.5}}}, {"quantity": "the reaction energy, in eV", "methods_and_checks": ["Plane-wave PAW DFT on slabs in the DFT code, with no zero-point terms. A learned potential proposed the structures, r²SCAN+rVV10 converged them, and any other method is a single point on those. This sort of step missed our check against measurements. Against 4 measured apparent activation energies, of silanes with silica's OH and of water with Al–CH₃, with zero-point terms added, r²SCAN+rVV10 was off by 0.27 eV on average (31% of their mean size), and too low in 2. On the same structures the error was 0.26 eV (30%) in HSE06-D3(BJ), 0.28 eV (33%) in rev-vdW-DF2, 0.48 eV (56%) in RPBE. Of 5 differences over 0.3 eV between those cases, r²SCAN+rVV10 had the right sign in 3, and was off by 0.45 eV (55%) on average. One reference was measured in supercritical CO₂, and one is our slope through two measured rates. No barrier of a metal precursor, or on a nitride, was checked. As a rough test of energies, one molecule's ligand exchanges in r²SCAN+rVV10 released this share of a whole cycle's measured heat, which includes the film's condensation: 72% for Al₂O₃. RPBE has no dispersion term, so can put a state that dispersion binds, as it does a large adsorbed molecule, far too high. The methods' agreement is therefore also counted without it."], "members": [{"member": "Cl", "note": "Its own record lists a doubt.", "r²SCAN+rVV10": 1.62, "HSE06-D3(BJ)": 1.61, "rev-vdW-DF2": 1.51, "RPBE": 0.97, "ωB97M-V": 1.56}, {"member": "Et", "r²SCAN+rVV10": -0.36, "HSE06-D3(BJ)": -0.33, "rev-vdW-DF2": -0.39, "RPBE": -1.25, "ωB97M-V": -0.28}, {"member": "Me", "note": "In RPBE another of its products lies lower.", "r²SCAN+rVV10": -0.4, "HSE06-D3(BJ)": -0.35, "rev-vdW-DF2": -0.41, "RPBE": -0.92, "ωB97M-V": -0.33}, {"member": "NMe₂", "note": "Its own record lists a doubt.", "r²SCAN+rVV10": 0.87, "HSE06-D3(BJ)": 0.74, "rev-vdW-DF2": 0.82, "RPBE": -0.61, "ωB97M-V": 0.82}], "agreement": {"margin": 0.03, "all methods but RPBE": {"on_each_member's_sign": {"agree": 4, "disagree": 0}, "on_each_pair's_order": {"agree": 5, "disagree": 0, "too_close_to_tell": 1}}, "all methods": {"on_each_member's_sign": {"agree": 3, "disagree": 1}, "on_each_pair's_order": {"agree": 5, "disagree": 1}}, "HSE06-D3(BJ) against r²SCAN+rVV10": {"on_each_member's_sign": {"agree": 4, "disagree": 0}, "on_each_pair's_order": {"agree": 5, "disagree": 0, "too_close_to_tell": 1}, "mean_difference": -0.015, "mean_absolute_difference_as_percent_of_the_mean_size": 6.8, "mean_absolute_difference_in_changes_between_members_as_percent_of_their_mean_size": 8.0}, "rev-vdW-DF2 against r²SCAN+rVV10": {"on_each_member's_sign": {"agree": 4, "disagree": 0}, "on_each_pair's_order": {"agree": 5, "disagree": 0, "too_close_to_tell": 1}, "mean_difference": -0.05, "mean_absolute_difference_as_percent_of_the_mean_size": 6.2, "mean_absolute_difference_in_changes_between_members_as_percent_of_their_mean_size": 4.4}, "ωB97M-V against r²SCAN+rVV10": {"on_each_member's_sign": {"agree": 4, "disagree": 0}, "on_each_pair's_order": {"agree": 6, "disagree": 0}, "mean_difference": 0.01, "mean_absolute_difference_as_percent_of_the_mean_size": 8.0, "mean_absolute_difference_in_changes_between_members_as_percent_of_their_mean_size": 7.4}, "RPBE against r²SCAN+rVV10": {"on_each_member's_sign": {"agree": 3, "disagree": 1}, "on_each_pair's_order": {"agree": 5, "disagree": 1}, "mean_difference": -0.885, "mean_absolute_difference_as_percent_of_the_mean_size": 108.9, "mean_absolute_difference_in_changes_between_members_as_percent_of_their_mean_size": 42.8}}}]}